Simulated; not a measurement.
{"formula": "LiH2AsO4", "space_group": "Pna2_1", "property": "Seebeck coefficient against doping and temperature", "of": {"carriers": "electrons"}, "method": {"name": "Boltzmann equation at a constant relaxation time, on HSE06's bands with spin–orbit coupling, as our own script fitted them to its levels and r²SCAN's", "program": "The DFT code and BoltzTraP2 26.3.1", "known_error": "In our only tests with gaps over 1 eV in r²SCAN, on three oxides and TiCoSb, whose gaps reach 2.2 eV, it fell short of all 14 measured coefficients, typically by a third."}, "notes": ["BoltzTraP2 interpolated the bands from 61 k-points that symmetry leaves distinct, and misses further points near the edges by about 1 meV.", "Each mass is that of one parabolic band with as many electrons and the same conductivity or Seebeck coefficient.", "The values without an axis are for grains of all orientations side by side.", "While one sign of carrier conducts, the coefficient depends on how the relaxation time changes with energy, and not on its length. The second set of values has scattering in proportion to the density of states, which in doped crystals missed measurements by more, nearly always falling short, and sometimes had the wrong sign.", "The highest power factor is sought among the dopings of 10¹⁷ to 10²¹ per cm³ that give the coefficient the carriers' own sign, and leave the Fermi level within 0.5 eV of the gap.", "Doping only moves the Fermi level in the static crystal's bands, which is crude at 10²¹ per cm³. Phonon drag and polarons are left out, and whether the crystal can be so doped or so heated isn't calculated.", "The remaining notes are on the crystal's structure and ground state.", "The gap in r²SCAN is typically 20 to 30% too narrow, by our tests."], "caution": "Some of these results are doubtful; see the notes after them.", "structure": {"cell": {"a": 6.401, "b": 7.711, "c": 7.308}, "sites": [["Li", "4a", 0.0182, 0.2148, 0], ["H", "4a", 0.016, 0.8786, 0.0574], ["H", "4a", 0.0168, 0.3633, 0.3276], ["As", "4a", 0.1976, 0.5799, 0.1739], ["O", "4a", 0.0596, 0.0114, 0.5971], ["O", "4a", 0.0785, 0.3808, 0.2001], ["O", "4a", 0.0778, 0.691, 0.0097], ["O", "4a", 0.2191, 0.6864, 0.3694]], "relaxed_in": "r²SCAN", "starting_structure": "a measured one from the Crystallography Open Database"}, "values": {"net_doping_per_cm3": [1e+18, 1e+19, 1e+20, 1e+21], "seebeck_coefficient_microvolt_per_K": {"300 K": [-421, -229, -77, null], "600 K": [-511, -315, -137, null], "900 K": [-565, -368, -182, null]}, "seebeck_coefficient_with_scattering_by_density_of_states_microvolt_per_K": {"300 K": [-372, -185, -50, null], "600 K": [-462, -268, -98, null], "900 K": [-514, -318, -136, null]}, "seebeck_coefficient_by_axis_microvolt_per_K": {"a": {"300 K": [-421, -229, -78, null], "600 K": [-512, -316, -138, null], "900 K": [-566, -369, -182, null]}, "b": {"300 K": [-421, -229, -77, null], "600 K": [-511, -315, -136, null], "900 K": [-565, -368, -181, null]}, "c": {"300 K": [-421, -229, -76, null], "600 K": [-510, -314, -137, null], "900 K": [-565, -368, -182, null]}}, "conductivity_over_relaxation_time_1e18_per_ohm_m_s": {"300 K": [0.049, 0.48, 4.7, null], "600 K": [0.047, 0.47, 4.6, null], "900 K": [0.046, 0.46, 4.5, null]}, "conductivity_over_relaxation_time_by_axis_1e18_per_ohm_m_s": {"a": {"300 K": [0.046, 0.46, 4.4, null], "600 K": [0.045, 0.45, 4.4, null], "900 K": [0.043, 0.43, 4.2, null]}, "b": {"300 K": [0.049, 0.49, 4.8, null], "600 K": [0.048, 0.48, 4.6, null], "900 K": [0.046, 0.46, 4.5, null]}, "c": {"300 K": [0.051, 0.51, 4.8, null], "600 K": [0.049, 0.49, 4.7, null], "900 K": [0.047, 0.47, 4.6, null]}}, "fermi_level_above_the_conduction_band_bottom_eV": {"300 K": [-0.06, 0.01, 0.13, null], "600 K": [-0.18, -0.05, 0.11, null], "900 K": [-0.32, -0.13, 0.08, null]}, "conductivity_mass_in_electron_masses": {"300 K": [0.58, 0.58, 0.6, null], "600 K": [0.6, 0.6, 0.62, null], "900 K": [0.62, 0.62, 0.63, null]}, "seebeck_mass_in_electron_masses": {"300 K": [0.57, 0.57, 0.57, null], "600 K": [0.57, 0.57, 0.58, null], "900 K": [0.58, 0.58, 0.59, null]}, "highest_power_factor_over_relaxation_time_1e10_W_per_m_K2_s": {"300 K": 3.1, "600 K": 8.6, "900 K": 16}, "doping_at_that_power_factor_per_cm3": {"300 K": 4e+19, "600 K": 1e+20, "900 K": 2e+20}, "seebeck_coefficient_at_that_power_factor_microvolt_per_K": {"300 K": -130, "600 K": -135, "900 K": -132}, "gap_of_these_bands_eV": 6.3}, "ground_state": {"method": "r²SCAN", "program": "dft", "energy_above_hull_meV_per_atom": 5, "magnetic_order": "none"}, "notes_on_the_results": {"notes": ["The bands are r²SCAN's, corrected by a fit to HSE06's own levels at 38 k-points. Near the edges the fit misses a point that is left out of it by about 3 meV, on average.", "The bands have a gap of 6.30 eV, against a gap of 5.02 eV in r²SCAN with spin–orbit coupling.", "Within 0.3 eV of their bottom, the conduction bands have minima at Γ (one valley). Near the valence band's top the fit misses one of HSE06's own levels by 30 meV.", "A null Seebeck coefficient at one doping is where the Fermi level would lie over 0.5 eV beyond the gap, which wasn't calculated."]}, "run_times": {"this_property": ["r²SCAN+SOC single point with band energies, 5 runs (32 atoms, 36 k-points): from 18 s (bands at 4 k-points) to 2.0 min (bands at 50 k-points) on 16 vCPUs, summing to 3.7 min.", "Gaussian-process model of a hybrid's correction to the bands, 3 runs: 1 to 2 s each on 4 vCPUs (Intel Xeon), summing to 4 s.", "HSE06+SOC single point with band energies, 5 runs (32 atoms, 3×3×3 k-mesh, bands at 6 k-points, light settings): 1.9 to 2.2 min each on 32 vCPUs (AMD EPYC), summing to 10 min.", "BoltzTraP2, band interpolation and Boltzmann transport (32 atoms, 38 bands, 61 irreducible k-points): 7 s on 4 vCPUs (Intel Xeon).", "BoltzTraP2, band interpolation and search for valleys (32 atoms, 38 bands, 61 irreducible k-points): 3 s on 4 vCPUs (Intel Xeon).", "Together these used 6.5 vCPU-hours."]}}